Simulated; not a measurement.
{"formula": "LaMgAuIn", "space_group": "F-43m", "property": "orbital make-up of the electronic states", "method": {"name": "r²SCAN, with Löwdin's projections of the states", "program": "our DFT code", "known_error": "In our tests on 61 crystals, our DFT code and VASP agreed within 0.05 eV on a centre and 1 point on a share nine times in ten, but another choice of orbitals often changes a share by 10 to 60% of itself, and typically moves a centre by 0.1 eV, or by 0.3 for an early metal's d and 0.7 for a metal's p."}, "notes": ["Our DFT code projects the states on free atoms' orbitals, made orthogonal by Löwdin's method, and our own script averages over energy, so counts and shares are approximate.", "A shell's centre is the mean energy of the middle 80% of its filled states, over all its element's atoms, and its marks are the means around their 10% and 90% points. Its count includes its share of the bonds, so a formally empty shell has one too.", "Energies are from the Fermi level, and states are counted down to −12 eV, or −17 for La 5d, In 5s and In 5p. A shell may have gaps between its marks, so its centre is a mean and needn't be a level. Weight in a distant band can pull a mark far out, and the centre too.", "Densities of states are of both spins, and are converged to about 5%, except beside narrow peaks and in dips. Those at the Fermi level are averaged over about 0.1 eV, so beside a steep edge they take in its tail.", "The rest of the states lies in shells that aren't named, such as most elements' outer s, or in no orbital, as between the atoms. Most metals' empty p shells aren't projected on, so their neighbours' counts and shares take in part of that weight.", "The d shell of La is wide enough to take in part of the neighbours' states, so its weight in the filled states and at the Fermi level can be too high.", "The f shell of La is empty in the free atom, so its count is mixed in from other states, and its weight in the filled states and at the Fermi level depends much on the projection.", "These states are calculated without spin–orbit coupling, which would split Au 5d and In 5p."], "values": {"filled_shells": {"La 5d": {"electrons_per_atom": 2.7, "centre_eV": -2.5, "lower_mark_eV": -5.5, "upper_mark_eV": -0.6}, "La 4f": {"electrons_per_atom": 0.2, "centre_eV": -1.9, "lower_mark_eV": -4.7, "upper_mark_eV": -0.2}, "Au 5d": {"electrons_per_atom": 9.6, "centre_eV": -4.59, "lower_mark_eV": -5.0, "upper_mark_eV": -3.9}, "In 5s": {"electrons_per_atom": 1.3, "centre_eV": -5.54, "lower_mark_eV": -6.9, "upper_mark_eV": -3.1}, "In 5p": {"electrons_per_atom": 2.5, "centre_eV": -1.97, "lower_mark_eV": -4.9, "upper_mark_eV": -0.5}}, "states_at_the_fermi_level_per_eV_per_atom": 0.37, "mean_states_per_eV_per_atom_in_ranges_from_the_fermi_level": {"−1.5 to 0 eV": 0.52, "−0.3 to 0 eV": 0.32, "0 to 0.3 eV": 0.52, "0 to 1.5 eV": 0.5}, "shares_at_the_fermi_level_percent": {"In 5p": 34, "La 5d": 33, "La 4f": 7, "Au 5d": 5, "In 5s": 2, "the rest": 19}, "states_at_the_fermi_level_per_eV_per_atom_of_its_element": {"La 5d": 0.5, "La 4f": 0.099, "Au 5d": 0.076, "In 5s": 0.027, "In 5p": 0.51}}, "structure": {"cell": {"a": 7.323}, "sites": [["La", "4a", 0, 0, 0], ["Mg", "4b", 0.5, 0.5, 0.5], ["Au", "4c", 0.25, 0.25, 0.25], ["In", "4d", 0.75, 0.75, 0.75]], "relaxed_in": "r²SCAN", "starting_structure": "a calculated one from the Alexandria database"}, "ground_state": {"method": "r²SCAN", "program": "our DFT code", "energy_above_hull_meV_per_atom": 98, "magnetic_order": "none"}, "notes_on_the_results": {"notes": ["Within 1.5 eV of the Fermi level the density of states, per eV and atom and averaged over about 0.1 eV, is highest (0.82) at −0.95 eV. It stays above half of that from −1.63 to −0.58 eV, which reaches beyond those 1.5 eV. Within 1.5 eV of the Fermi level it is lowest (0.18) at +0.55 eV."]}, "run_times": {"this_property": ["Our DFT code, r²SCAN single point with density of states (4 atoms, 9×9×9 k-mesh, 16×16×16 k-mesh for the density of states): 19 s on 4 vCPUs (AMD EPYC)."]}}